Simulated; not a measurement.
{"formula": "CsVO3", "space_group": "Pbcm", "property": "the band gap as a Kohn–Sham gap plus an explicit derivative discontinuity", "method": {"name": "the GLLB-SC potential, starting from the crystal as relaxed in r²SCAN", "program": "GPAW 26.7.0", "run_in": "GLLB-SC", "in_general": "Kuisma and colleagues' potential (2010) models exact exchange, and jumps when an electron is added. It runs self-consistently on the ground state's structure, in any antiferromagnetic order, without spin–orbit coupling. Against measured gaps (Tran and Blaha's list, 2017), at measured cells, ours err by 0.35 eV without bias for 29 common s–p semiconductors. They average 0.8 eV too high for 19 wide-gap insulators, and 0.9 too low for four copper(I) compounds. GPAW gives the levels and the discontinuity, and our own scripts find the band edges. Any check in JDFTx uses pseudopotentials from an atomic solver of our own, since it can't read GPAW's files."}, "values": {"band_gap_in_GLLB-SC_in_eV": 5.03, "excess_of_the_least_direct_gap_over_the_band_gap_in_GLLB-SC_in_eV": 0.02}, "structure": {"cell": {"a": 5.458, "b": 12.305, "c": 5.783}, "sites": [["Cs", "4d", 0.0859, 0.0977, 0.25], ["V", "4d", 0.4494, 0.8279, 0.25], ["O", "4c", 0.4588, 0.25, 0], ["O", "4d", 0.1514, 0.8471, 0.25], ["O", "4d", 0.4102, 0.4451, 0.25]], "relaxed_in": "r²SCAN", "starting_structure": "a measured one from the Crystallography Open Database"}, "notes_on_the_results": {"notes": ["Band gap in GLLB-SC, by GPAW, on the structure that r²SCAN gave: 5.03 eV, indirect, from a point near k = (0.5, 0.11, 0.33) to the zone-boundary point k = (0.5, 0, 0). The least direct gap is 5.05 eV, at the zone-boundary point k = (0.5, 0, 0). Here k is in the reciprocal axes of the conventional cell.", "The Kohn–Sham levels lie 3.88 eV apart, and the derivative discontinuity raises the empty ones by 1.15 eV.", "Band gap in r²SCAN itself, by our DFT code in the ground state: 3.49 eV, indirect, from a point near k = (0.5, 0, 0.36) to the zone-boundary point k = (0.5, 0, 0)."]}, "run_times": {"this_calculation": ["GPAW, GLLB-SC ground state and band-edge search (20 atoms, 24 k-points): 8.0 min on 16 vCPUs (AMD EPYC)."]}}